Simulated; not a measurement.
{"formula": "HgSO4", "space_group": "Pmn2_1", "property": "relaxed structure and formation energy", "method": {"name": "r²SCAN", "program": "dft", "known_error": "On oxides and halides in our tests, it missed measured formation enthalpies by 0.07 eV per atom and volumes by 1% on average. Its competing phases and elements may have used one too. Put on one zero, their energies agreed within 0.13 meV per atom in nine of ten, but about one magnetic run in fifty ended in another state."}, "notes": ["A learned potential took the relaxation's first steps, and DFT finished it. No distortion of lower symmetry was looked for, except any that an order of spins or orbitals brings, so the crystal may be unstable against one.", "The values with spin–orbit coupling rest on a further run, with no atom moved. All the others leave it out.", "The hull is built from a list of measured and predicted phases of these elements, in the same method. Most of those were relaxed by a learned potential and then loosely by DFT, which in a few left the potential's cell as it was.", "A label such as O1 counts that element's sites, in the structure's order.", "The gap in r²SCAN is typically 20 to 30% too narrow, by our tests."], "structure": {"cell": {"a": 6.627, "b": 4.797, "c": 4.849}, "sites": [["Hg", "2a", 0, 0.1758, 0], ["S", "2a", 0, 0.6768, 0.4889], ["O", "2a", 0, 0.3734, 0.4345], ["O", "2a", 0, 0.7145, 0.7909], ["O", "4b", 0.1775, 0.8139, 0.3566]], "relaxed_in": "r²SCAN", "before_relaxation": {"source": "a measured one from the Crystallography Open Database", "space_group": "Pmn2_1", "cell": {"a": 6.572, "b": 4.778, "c": 4.812}, "sites": [["Hg", "2a", 0, 0.1724, 0], ["S", "2a", 0, 0.6745, 0.4944], ["O", "2a", 0, 0.3709, 0.432], ["O", "2a", 0, 0.7124, 0.7893], ["O", "4b", 0.1791, 0.8104, 0.3561]]}}, "values": {"formation_energy_eV_per_atom": -1.135, "energy_above_hull_meV_per_atom": 0, "cohesive_energy_eV_per_atom": 3.6, "band_gap_eV": 1.99, "gap_is_direct": false, "least_direct_gap_eV": 2.44, "density_g_per_cm3": 6.39, "volume_Å3_per_atom": 12.85, "magnetic_order": "none", "formation_energy_with_spin_orbit_eV_per_atom": -1.126, "band_gap_with_spin_orbit_eV": 1.93, "least_direct_gap_with_spin_orbit_eV": 2.42, "dimensions_of_bonding": 3, "is_polar": true, "nearest_neighbours_Å": {"S–O": 1.48, "Hg–O": 2.25}, "neighbours": {"Hg": "7 O at 2.25 to 2.78 Å [1 more O at 2.90 Å]", "S": "4 O (2 at 1.48 and 2 at 1.49 Å)", "O1": "1 S at 1.48 Å and 1 Hg at 2.31 Å (S–O–Hg 124°)", "O2": "1 S at 1.48 Å and 2 Hg at 2.43 and 2.78 Å", "O3": "1 S at 1.49 Å and 2 Hg at 2.25 and 2.72 Å"}, "lowest_mixture_of_other_formulas": [{"formula": "Hg3O(SO4)2", "space_group": "Cmcm", "share_of_atoms": 0.583, "formation_energy_eV_per_atom": -1.01, "structure_is_by_analogy": true}, {"formula": "HgS2O7", "space_group": "P2_1/c", "share_of_atoms": 0.417, "formation_energy_eV_per_atom": -1.154, "structure_is_from": "the Materials Project"}], "energy_above_that_mixture_meV_per_atom": -65}, "measured": ["Measured at an unlisted temperature: a = 6.572 Å, b = 4.778 Å and c = 4.812 Å (Zeitschrift für Kristallographie 153, 121, 1980; COD 8103528). The relaxed volume is 2.0% larger. In the measured cell, the relaxed fractional coordinates put every atom within 0.03 Å of its measured place.", "The measured enthalpy of formation is −1.222 eV per atom, taken here to be of the form with space group Pmn2_1 (quoted by OpenStax's textbook Chemistry). Measured enthalpies take mercury as liquid, and the calculation as solid.", "A measured enthalpy of formation is usually for about 298 K, and from the elements in their standard states. It includes zero-point motion and the heat that the compound and its elements take up from 0 K, which a calculated formation energy leaves out.", "Measured: band gap 4.13 eV (298 K, UV-Vis-NIR transmittance).", "Measured: density 6.47 g/cm³.", "Measured: formation enthalpy -704.17 kJ/mol (298 K).", "Measured: formation enthalpy -704.2 kJ/mol, or -1.216 eV/atom (orthorhombic, 298 K).", "Measured: formation enthalpy -704.3 kJ/mol (298 K).", "Measured: volume 12.59 Å³/atom (diffraction)."], "notes_on_the_results": {"notes": ["Through its 7 O, Hg shares an edge with 1 S, and corners with 6 Hg and 5 S. Through its 4 O, S shares an edge with 1 Hg, and corners with 5 Hg.", "The formation energy is relative to solid Hg, orthorhombic S₈ and O₂ molecules.", "Another structure of this formula, one from OQMD in space group C2/c, lies 8 meV per atom above the crystal.", "The relaxed crystal is itself among the listed phases, one from the Materials Project, and the Materials Project or the COD lists a sample in its space group.", "No moments survive from a start with parallel spins.", "The band gap is indirect, from the zone-boundary point k = (0.5, 0, 0.5) to Γ. The least direct gap lies at Γ. Here k is in the reciprocal axes of the conventional cell."]}, "run_times": {"relaxation_and_ground_state": ["r²SCAN single point, 2 runs (12 atoms): 9 s (72 k-points, spin-polarised) and 11 s (36 k-points) on 4 vCPUs (Intel Xeon).", "r²SCAN relaxation, 3 runs (12 atoms): from 11 s (72 k-points, 3 steps) to 27 s (240 k-points, 2 steps) on 4 vCPUs, summing to 50 s.", "r²SCAN single point with band energies, 3 runs (12 atoms, 72 k-points): from 16 s (bands at 10 k-points) to 21 s (bands at 103 k-points) on 4 vCPUs, summing to 55 s.", "r²SCAN+SOC single point with band energies (12 atoms, 36 k-points, bands at 14 k-points): 25 s on 4 vCPUs (Intel Xeon Platinum 8488C).", "Together these used 10 vCPU-minutes."]}}